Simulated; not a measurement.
{"material": "amorphous Sr₀.₈Nb₀.₂O₁.₃ on 4H-SiC", "family": "amorphous insulators on GaN and silicon carbide", "design": {"channel": "4H-SiC", "host": "Sr", "guest": "Nb", "share": 0.2, "nitrogen": 0}, "what": "one periodic stack of partly crystallised Sr₀.₈Nb₀.₂O₁.₃ and 4H-SiC(0001), with two interfaces", "formula": "Nb8Sr32C120H24O64Si120", "method": "Quenched from the melt with the learned potential PET-MAD, and partly relaxed in r²SCAN with the channel's inner planes held. The barriers use this stack's line-up, HSE06 edges for the channel, and dielectric-dependent PBE0 edges for the vibrating glass. The channel is two mirrored halves, whose backs are capped with hydrogen and face each other across a gap.", "check_against_measurements": {"summary": "Barriers for holes were compared with 18 photoemission values from three groups, mostly of simple oxides on GaN. A change of insulator within one group's values was 0.63 eV off, against 1.03 eV for predicting no change, but among the metal oxides alone it was hardly better than predicting no change. Barriers for electrons failed the same check (1.6 eV off, no better than no change), and oxynitrides, the interface's own dipole and the other properties are unchecked.", "properties": {"barrier for holes": {"bar": "missed, with an error in a change of 0.63 eV, where 0.5 was allowed and predicting no change gives 1.03", "least_change_taken_as_resolved": "0.65 eV"}}, "failed": {"barrier for electrons": "an error in a change of 1.63 eV, against a bar of 0.50 and 1.60 for predicting no change"}}, "known_limit": "Against 12 measured cases on GaN and SiC, ten of this method's conduction edges were within about 0.8 eV, as often high as low. MgO's was about 3 eV too low, and that of an oxide of Al and Ti 1.5 eV too high. So a change in the barrier for electrons between insulators was no better than predicting none.", "caveats": ["By our own rule, a cell is partly crystallised if its cations' strongest Bragg peak is over half a perfect crystal's. Glassy ones have 0.15 to 0.4 of it, and some lie between.", "The hybrid's gaps of these glasses can miss those of real films by about 2 eV either way. Silica's is 9.9 eV against a measured 8.9 (Afanas'ev and Stesmans, 2000), and MgO's barriers on GaN are 2.3 eV for holes and 0.1 for electrons, against a measured 1.2 and 2.8 (Supardan and colleagues, 2019)."], "quench_ps": 13.8, "partly_crystallised": true, "strongest_bragg_peak_of_the_cations": 0.619, "barriers_ev": {"electrons": 0.156, "holes": 1.739}, "r2scan_gap_at_one_k_point_ev": 1.682, "largest_force_left_ev_angstrom": 0.051, "structure_from_learned_potential": {"lattice_angstrom": [[9.228, 5.328, 0.0], [-9.228, 5.328, 0.0], [0.0, 0.0, 49.23]], "sites_fractional": [["Si", 0.0055, 0.5012, 0.5564], ["Si", 0.1618, 0.8298, 0.5576], ["Si", 0.9975, 0.0048, 0.5579], ["Si", 0.1665, 0.3348, 0.5579], ["Si", 0.3343, 0.6647, 0.5576], ["Si", 0.329, 0.162, 0.5592], ["Si", 0.5001, 0.4944, 0.5579], ["Si", 0.669, 0.8336, 0.558], ["Si", 0.4979, 0.9979, 0.5588], ["Si", 0.6641, 0.3291, 0.5555], ["Si", 0.8323, 0.6662, 0.5479], ["Si", 0.8335, 0.1729, 0.5571], ["C", 0.1688, 0.667, 0.5441], ["C", 0.3303, 0.9971, 0.5451], ["C", 0.1662, 0.1674, 0.5449], ["C", 0.3353, 0.4991, 0.5446], ["C", 0.5008, 0.8318, 0.5452], ["C", 0.4973, 0.3287, 0.5443], ["C", 0.664, 0.6646, 0.5437], ["C", 0.8315, 0.0028, 0.5446], ["C", 0.6643, 0.1643, 0.5437], ["C", 0.8351, 0.4989, 0.5439], ["C", 0.9981, 0.836, 0.5436], ["C", 0.0013, 0.3347, 0.5435], ["Si", 0.168, 0.6669, 0.5057], ["Si", 0.3332, 0.9997, 0.5064], ["Si", 0.1668, 0.1672, 0.5063], ["Si", 0.3333, 0.4995, 0.5061], ["Si", 0.5, 0.8334, 0.5063], ["Si", 0.4982, 0.3314, 0.5059], ["Si", 0.665, 0.6665, 0.5048], ["Si", 0.8329, 0.0011, 0.5061], ["Si", 0.6654, 0.1652, 0.5056], ["Si", 0.8339, 0.4989, 0.5046], ["Si", 0.0008, 0.8352, 0.5048], ["Si", 0.0007, 0.3334, 0.5055], ["C", 0.1667, 0.5, 0.4928], ["C", 0.3333, 0.8333, 0.4928], ["C", 0.1667, 1.0, 0.4928], ["C", 0.3333, 0.3333, 0.4928], ["C", 0.5, 0.6667, 0.4928], ["C", 0.5, 0.1667, 0.4928], ["C", 0.6667, 0.5, 0.4928], ["C", 0.8333, 0.8333, 0.4928], ["C", 0.6667, 1.0, 0.4928], ["C", 0.8333, 0.3333, 0.4928], ["C", 0.0, 0.6667, 0.4928], ["C", 0.0, 0.1667, 0.4928], ["Si", 0.1667, 0.5, 0.4544], ["Si", 0.3333, 0.8333, 0.4544], ["Si", 0.1667, 1.0, 0.4544], ["Si", 0.3333, 0.3333, 0.4544], ["Si", 0.5, 0.6667, 0.4544], ["Si", 0.5, 0.1667, 0.4544], ["Si", 0.6667, 0.5, 0.4544], ["Si", 0.8333, 0.8333, 0.4544], ["Si", 0.6667, 1.0, 0.4544], ["Si", 0.8333, 0.3333, 0.4544], ["Si", 0.0, 0.6667, 0.4544], ["Si", 0.0, 0.1667, 0.4544], ["C", 0.1667, 0.6667, 0.4416], ["C", 0.3333, 0.0, 0.4416], ["C", 0.1667, 0.1667, 0.4416], ["C", 0.3333, 0.5, 0.4416], ["C", 0.5, 0.8333, 0.4416], ["C", 0.5, 0.3333, 0.4416], ["C", 0.6667, 0.6667, 0.4416], ["C", 0.8333, 0.0, 0.4416], ["C", 0.6667, 0.1667, 0.4416], ["C", 0.8333, 0.5, 0.4416], ["C", 0.0, 0.8333, 0.4416], ["C", 0.0, 0.3333, 0.4416], ["Si", 0.1667, 0.6667, 0.4032], ["Si", 0.3333, 0.0, 0.4032], ["Si", 0.1667, 0.1667, 0.4032], ["Si", 0.3333, 0.5, 0.4032], ["Si", 0.5, 0.8333, 0.4032], ["Si", 0.5, 0.3333, 0.4032], ["Si", 0.6667, 0.6667, 0.4032], ["Si", 0.8333, 0.0, 0.4032], ["Si", 0.6667, 0.1667, 0.4032], ["Si", 0.8333, 0.5, 0.4032], ["Si", 0.0, 0.8333, 0.4032], ["Si", 0.0, 0.3333, 0.4032], ["C", 1.0, 0.5, 0.3905], ["C", 0.1667, 0.8333, 0.3905], ["C", 0.0, 0.0, 0.3905], ["C", 0.1667, 0.3333, 0.3905], ["C", 0.3333, 0.6667, 0.3905], ["C", 0.3333, 0.1667, 0.3905], ["C", 0.5, 0.5, 0.3905], ["C", 0.6667, 0.8333, 0.3905], ["C", 0.5, 1.0, 0.3905], ["C", 0.6667, 0.3333, 0.3905], ["C", 0.8333, 0.6667, 0.3905], ["C", 0.8333, 0.1667, 0.3905], ["Si", 1.0, 0.5, 0.3521], ["Si", 0.1667, 0.8333, 0.3521], ["Si", 0.0, 0.0, 0.3521], ["Si", 0.1667, 0.3333, 0.3521], ["Si", 0.3333, 0.6667, 0.3521], ["Si", 0.3333, 0.1667, 0.3521], ["Si", 0.5, 0.5, 0.3521], ["Si", 0.6667, 0.8333, 0.3521], ["Si", 0.5, 1.0, 0.3521], ["Si", 0.6667, 0.3333, 0.3521], ["Si", 0.8333, 0.6667, 0.3521], ["Si", 0.8333, 0.1667, 0.3521], ["C", 0.1667, 0.6667, 0.3393], ["C", 0.3333, 0.0, 0.3393], ["C", 0.1667, 0.1667, 0.3393], ["C", 0.3333, 0.5, 0.3393], ["C", 0.5, 0.8333, 0.3393], ["C", 0.5, 0.3333, 0.3393], ["C", 0.6667, 0.6667, 0.3393], ["C", 0.8333, 0.0, 0.3393], ["C", 0.6667, 0.1667, 0.3393], ["C", 0.8333, 0.5, 0.3393], ["C", 0.0, 0.8333, 0.3393], ["C", 0.0, 0.3333, 0.3393], ["H", 0.1667, 0.6667, 0.3175], ["H", 0.3333, 0.0, 0.3175], ["H", 0.1667, 0.1667, 0.3175], ["H", 0.3333, 0.5, 0.3175], ["H", 0.5, 0.8333, 0.3175], ["H", 0.5, 0.3333, 0.3175], ["H", 0.6667, 0.6667, 0.3175], ["H", 0.8333, 0.0, 0.3175], ["H", 0.6667, 0.1667, 0.3175], ["H", 0.8333, 0.5, 0.3175], ["H", 0.0, 0.8333, 0.3175], ["H", 0.0, 0.3333, 0.3175], ["Si", 0.9989, 0.5075, 0.9984], ["Si", 0.1671, 0.8339, 0.0101], ["Si", 0.0125, 0.0027, 0.9987], ["Si", 0.1689, 0.3429, 0.9965], ["Si", 0.3401, 0.6748, 0.9971], ["Si", 0.3343, 0.1729, 0.008], ["Si", 0.5022, 0.5022, 0.998], ["Si", 0.6671, 0.8344, 0.998], ["Si", 0.4999, 0.0095, 0.9992], ["Si", 0.672, 0.3353, 0.9971], ["Si", 0.8301, 0.6689, 0.0001], ["Si", 0.8347, 0.1643, 0.9975], ["C", 0.1708, 0.6686, 0.0128], ["C", 0.3328, 0.0041, 0.0145], ["C", 0.1685, 0.1749, 0.0125], ["C", 0.3355, 0.5048, 0.0112], ["C", 0.5021, 0.8411, 0.0117], ["C", 0.5046, 0.3356, 0.0123], ["C", 0.6643, 0.6679, 0.0128], ["C", 0.8401, 0.9997, 0.0112], ["C", 0.6696, 0.1696, 0.0119], ["C", 0.8323, 0.5025, 0.0124], ["C", 0.0008, 0.8343, 0.0141], ["C", 0.0007, 0.3379, 0.0109], ["Si", 0.1672, 0.6651, 0.0518], ["Si", 0.3343, 0.0009, 0.0532], ["Si", 0.1657, 0.169, 0.0516], ["Si", 0.334, 0.5016, 0.0499], ["Si", 0.5013, 0.8346, 0.0502], ["Si", 0.502, 0.3349, 0.0515], ["Si", 0.6654, 0.6668, 0.0507], ["Si", 0.8341, 0.9998, 0.05], ["Si", 0.6685, 0.1674, 0.0503], ["Si", 0.8325, 0.4992, 0.0506], ["Si", 0.9983, 0.8331, 0.0523], ["Si", 0.9997, 0.3341, 0.0498], ["C", 0.1667, 0.5, 0.0638], ["C", 0.3333, 0.8333, 0.0638], ["C", 0.1667, 1.0, 0.0638], ["C", 0.3333, 0.3333, 0.0638], ["C", 0.5, 0.6667, 0.0638], ["C", 0.5, 0.1667, 0.0638], ["C", 0.6667, 0.5, 0.0638], ["C", 0.8333, 0.8333, 0.0638], ["C", 0.6667, 1.0, 0.0638], ["C", 0.8333, 0.3333, 0.0638], ["C", 0.0, 0.6667, 0.0638], ["C", 0.0, 0.1667, 0.0638], ["Si", 0.1667, 0.5, 0.1023], ["Si", 0.3333, 0.8333, 0.1023], ["Si", 0.1667, 1.0, 0.1023], ["Si", 0.3333, 0.3333, 0.1023], ["Si", 0.5, 0.6667, 0.1023], ["Si", 0.5, 0.1667, 0.1023], ["Si", 0.6667, 0.5, 0.1023], ["Si", 0.8333, 0.8333, 0.1023], ["Si", 0.6667, 1.0, 0.1023], ["Si", 0.8333, 0.3333, 0.1023], ["Si", 0.0, 0.6667, 0.1023], ["Si", 0.0, 0.1667, 0.1023], ["C", 0.1667, 0.6667, 0.1151], ["C", 0.3333, 0.0, 0.1151], ["C", 0.1667, 0.1667, 0.1151], ["C", 0.3333, 0.5, 0.1151], ["C", 0.5, 0.8333, 0.1151], ["C", 0.5, 0.3333, 0.1151], ["C", 0.6667, 0.6667, 0.1151], ["C", 0.8333, 0.0, 0.1151], ["C", 0.6667, 0.1667, 0.1151], ["C", 0.8333, 0.5, 0.1151], ["C", 0.0, 0.8333, 0.1151], ["C", 0.0, 0.3333, 0.1151], ["Si", 0.1667, 0.6667, 0.1534], ["Si", 0.3333, 0.0, 0.1534], ["Si", 0.1667, 0.1667, 0.1534], ["Si", 0.3333, 0.5, 0.1534], ["Si", 0.5, 0.8333, 0.1534], ["Si", 0.5, 0.3333, 0.1534], ["Si", 0.6667, 0.6667, 0.1534], ["Si", 0.8333, 0.0, 0.1534], ["Si", 0.6667, 0.1667, 0.1534], ["Si", 0.8333, 0.5, 0.1534], ["Si", 0.0, 0.8333, 0.1534], ["Si", 0.0, 0.3333, 0.1534], ["C", 1.0, 0.5, 0.1661], ["C", 0.1667, 0.8333, 0.1661], ["C", 0.0, 0.0, 0.1661], ["C", 0.1667, 0.3333, 0.1661], ["C", 0.3333, 0.6667, 0.1661], ["C", 0.3333, 0.1667, 0.1661], ["C", 0.5, 0.5, 0.1661], ["C", 0.6667, 0.8333, 0.1661], ["C", 0.5, 1.0, 0.1661], ["C", 0.6667, 0.3333, 0.1661], ["C", 0.8333, 0.6667, 0.1661], ["C", 0.8333, 0.1667, 0.1661], ["Si", 1.0, 0.5, 0.2046], ["Si", 0.1667, 0.8333, 0.2046], ["Si", 0.0, 0.0, 0.2046], ["Si", 0.1667, 0.3333, 0.2046], ["Si", 0.3333, 0.6667, 0.2046], ["Si", 0.3333, 0.1667, 0.2046], ["Si", 0.5, 0.5, 0.2046], ["Si", 0.6667, 0.8333, 0.2046], ["Si", 0.5, 1.0, 0.2046], ["Si", 0.6667, 0.3333, 0.2046], ["Si", 0.8333, 0.6667, 0.2046], ["Si", 0.8333, 0.1667, 0.2046], ["C", 0.1667, 0.6667, 0.2174], ["C", 0.3333, 0.0, 0.2174], ["C", 0.1667, 0.1667, 0.2174], ["C", 0.3333, 0.5, 0.2174], ["C", 0.5, 0.8333, 0.2174], ["C", 0.5, 0.3333, 0.2174], ["C", 0.6667, 0.6667, 0.2174], ["C", 0.8333, 0.0, 0.2174], ["C", 0.6667, 0.1667, 0.2174], ["C", 0.8333, 0.5, 0.2174], ["C", 0.0, 0.8333, 0.2174], ["C", 0.0, 0.3333, 0.2174], ["H", 0.1667, 0.6667, 0.2391], ["H", 0.3333, 0.0, 0.2391], ["H", 0.1667, 0.1667, 0.2391], ["H", 0.3333, 0.5, 0.2391], ["H", 0.5, 0.8333, 0.2391], ["H", 0.5, 0.3333, 0.2391], ["H", 0.6667, 0.6667, 0.2391], ["H", 0.8333, 0.0, 0.2391], ["H", 0.6667, 0.1667, 0.2391], ["H", 0.8333, 0.5, 0.2391], ["H", 0.0, 0.8333, 0.2391], ["H", 0.0, 0.3333, 0.2391], ["O", 0.3679, 0.1539, 0.6571], ["O", 0.6594, 0.8304, 0.9654], ["Sr", 0.7254, 0.5404, 0.9318], ["Sr", 0.528, 0.652, 0.6241], ["Nb", 0.3597, 0.2124, 0.7495], ["O", 0.5704, 0.9059, 0.8198], ["O", 0.0086, 0.4977, 0.5898], ["Sr", 0.3347, 0.7003, 0.6812], ["O", 0.5173, 0.4948, 0.5903], ["O", 0.6682, 0.3379, 0.9645], ["O", 0.8226, 0.6241, 0.8438], ["O", 0.2278, 0.8264, 0.8594], ["O", 0.5321, 0.708, 0.7081], ["O", 0.084, 0.4775, 0.7541], ["O", 0.5513, 0.8385, 0.6569], ["O", 0.4993, 0.9961, 0.5915], ["Sr", 0.692, 0.0094, 0.6207], ["O", 0.1688, 0.3428, 0.9637], ["O", 0.574, 0.3431, 0.747], ["O", 0.1897, 0.661, 0.6398], ["Sr", 0.5225, 0.9024, 0.9368], ["O", 0.8308, 0.1035, 0.7671], ["O", 0.8345, 0.4269, 0.789], ["Sr", 0.7613, 0.6232, 0.7267], ["O", 0.111, 0.6836, 0.7994], ["O", 0.46, 0.2752, 0.8316], ["O", 0.4339, 0.7343, 0.8966], ["Sr", 0.8379, 0.1008, 0.8156], ["O", 0.9178, 0.7901, 0.9115], ["O", 0.2389, 0.074, 0.7753], ["Sr", 0.9445, 0.4932, 0.8545], ["Sr", 0.9922, 0.8521, 0.8668], ["Sr", 0.6308, 0.9121, 0.7417], ["Sr", 0.9779, 0.6424, 0.67], ["Sr", 0.9388, 0.7851, 0.8021], ["Nb", 0.5185, 0.7296, 0.8028], ["Sr", 0.608, 0.4479, 0.7965], ["O", 0.7228, 0.7014, 0.6618], ["O", 0.0059, 0.538, 0.9663], ["O", 0.689, 0.0954, 0.7082], ["O", 0.4937, 0.4143, 0.9082], ["O", 0.2282, 0.2325, 0.7261], ["O", 0.6784, 0.8213, 0.5906], ["Sr", 0.8829, 0.2447, 0.6796], ["Sr", 0.2325, 0.2469, 0.8142], ["O", 0.2904, 0.4653, 0.6401], ["O", 0.9944, 0.3655, 0.6357], ["Sr", 0.7878, 0.2922, 0.7442], ["O", 0.0058, 0.013, 0.8265], ["O", 0.3403, 0.6857, 0.9647], ["O", 0.9606, 0.7839, 0.7535], ["Sr", 0.0729, 0.7842, 0.9469], ["Sr", 0.9715, 0.3539, 0.9368], ["Nb", 0.1777, 0.5111, 0.6182], ["Sr", 0.4475, 0.2066, 0.936], ["O", 0.181, 0.7747, 0.7009], ["O", 0.1298, 0.813, 0.5894], ["O", 0.3249, 0.1595, 0.5923], ["Sr", 0.199, 0.8193, 0.7497], ["O", 0.8238, 0.8848, 0.7126], ["Sr", 0.1377, 0.1562, 0.6252], ["O", 0.6806, 0.733, 0.7872], ["O", 0.6828, 0.3376, 0.5883], ["O", 0.1641, 0.3468, 0.5909], ["Sr", 0.5626, 0.2135, 0.6914], ["O", 0.3247, 0.6498, 0.5914], ["O", 0.3733, 0.3746, 0.7737], ["O", 0.5063, 0.4856, 0.9658], ["O", 0.0723, 0.8909, 0.6471], ["O", 0.4655, 0.0287, 0.968], ["Sr", 0.5129, 0.3193, 0.6228], ["O", 0.5205, 0.0957, 0.8948], ["O", 0.055, 0.3798, 0.8166], ["O", 0.8424, 0.6949, 0.9683], ["Nb", 0.8308, 0.3608, 0.6156], ["O", 0.2779, 0.8627, 0.9184], ["Sr", 0.9931, 0.0292, 0.7493], ["Nb", 0.7098, 0.8462, 0.6799], ["O", 0.4098, 0.72, 0.7716], ["O", 0.8312, 0.1515, 0.965], ["Nb", 0.7165, 0.1921, 0.8884], ["Sr", 0.3206, 0.5043, 0.7422], ["Sr", 0.8668, 0.9542, 0.9375], ["O", 0.8035, 0.1041, 0.9067], ["O", 0.4498, 0.5707, 0.8255], ["Sr", 0.1829, 0.0058, 0.689], ["O", 0.0574, 0.9997, 0.9674], ["O", 0.3704, 0.0714, 0.7266], ["O", 0.7453, 0.2112, 0.8509], ["O", 0.8359, 0.1998, 0.5899], ["Nb", 0.0324, 0.4926, 0.7898], ["Sr", 0.5609, 0.4862, 0.8625], ["Sr", 0.3665, 0.5184, 0.933], ["O", 0.8474, 0.0169, 0.6606], ["Nb", 0.2675, 0.7451, 0.8903], ["O", 0.7019, 0.2291, 0.6415], ["Sr", 0.4525, 0.0497, 0.8404], ["Sr", 0.2968, 0.928, 0.6243], ["O", 0.8258, 0.5196, 0.6289], ["Sr", 0.9076, 0.7748, 0.613], ["O", 0.114, 0.5576, 0.8954], ["O", 0.8022, 0.3809, 0.9008], ["O", 0.8166, 0.4358, 0.7006], ["O", 0.991, 0.0028, 0.5904]]}, "structure_after_r2scan": {"lattice_angstrom": [[9.228, 5.328, 0.0], [-9.228, 5.328, 0.0], [0.0, 0.0, 49.23]], "sites_fractional": [["Si", 0.0059, 0.5003, 0.5561], ["Si", 0.1627, 0.8289, 0.5574], ["Si", 0.9975, 0.0035, 0.5578], ["Si", 0.1673, 0.334, 0.5577], ["Si", 0.3351, 0.664, 0.5573], ["Si", 0.3299, 0.1613, 0.5591], ["Si", 0.5011, 0.4935, 0.5576], ["Si", 0.6693, 0.8325, 0.5576], ["Si", 0.499, 0.9972, 0.5586], ["Si", 0.6645, 0.3281, 0.5553], ["Si", 0.8326, 0.6652, 0.5479], ["Si", 0.8338, 0.1714, 0.5568], ["C", 0.1692, 0.6662, 0.544], ["C", 0.3312, 0.9965, 0.5451], ["C", 0.1667, 0.1666, 0.545], ["C", 0.3358, 0.4984, 0.5445], ["C", 0.501, 0.8311, 0.545], ["C", 0.4979, 0.3278, 0.5442], ["C", 0.6647, 0.6638, 0.5435], ["C", 0.832, 0.0018, 0.5445], ["C", 0.6648, 0.1635, 0.5435], ["C", 0.8354, 0.4981, 0.5438], ["C", 0.9986, 0.8349, 0.5436], ["C", 0.0018, 0.3337, 0.5435], ["Si", 0.1681, 0.6667, 0.5058], ["Si", 0.3334, 0.9995, 0.5065], ["Si", 0.1667, 0.1671, 0.5064], ["Si", 0.3335, 0.4992, 0.5061], ["Si", 0.5001, 0.8333, 0.5063], ["Si", 0.4982, 0.331, 0.5059], ["Si", 0.6653, 0.6663, 0.5047], ["Si", 0.8329, 0.0011, 0.5061], ["Si", 0.6653, 0.1649, 0.5057], ["Si", 0.8339, 0.4989, 0.5045], ["Si", 0.0005, 0.8348, 0.5048], ["Si", 0.0009, 0.3332, 0.5056], ["C", 0.1667, 0.5, 0.4928], ["C", 0.3333, 0.8333, 0.4928], ["C", 0.1667, 1.0, 0.4928], ["C", 0.3333, 0.3333, 0.4928], ["C", 0.5, 0.6667, 0.4928], ["C", 0.5, 0.1667, 0.4928], ["C", 0.6667, 0.5, 0.4928], ["C", 0.8333, 0.8333, 0.4928], ["C", 0.6667, 1.0, 0.4928], ["C", 0.8333, 0.3333, 0.4928], ["C", 0.0, 0.6667, 0.4928], ["C", 0.0, 0.1667, 0.4928], ["Si", 0.1667, 0.5, 0.4544], ["Si", 0.3333, 0.8333, 0.4544], ["Si", 0.1667, 1.0, 0.4544], ["Si", 0.3333, 0.3333, 0.4544], ["Si", 0.5, 0.6667, 0.4544], ["Si", 0.5, 0.1667, 0.4544], ["Si", 0.6667, 0.5, 0.4544], ["Si", 0.8333, 0.8333, 0.4544], ["Si", 0.6667, 1.0, 0.4544], ["Si", 0.8333, 0.3333, 0.4544], ["Si", 0.0, 0.6667, 0.4544], ["Si", 0.0, 0.1667, 0.4544], ["C", 0.1667, 0.6667, 0.4416], ["C", 0.3333, 0.0, 0.4416], ["C", 0.1667, 0.1667, 0.4416], ["C", 0.3333, 0.5, 0.4416], ["C", 0.5, 0.8333, 0.4416], ["C", 0.5, 0.3333, 0.4416], ["C", 0.6667, 0.6667, 0.4416], ["C", 0.8333, 0.0, 0.4416], ["C", 0.6667, 0.1667, 0.4416], ["C", 0.8333, 0.5, 0.4416], ["C", 0.0, 0.8333, 0.4416], ["C", 0.0, 0.3333, 0.4416], ["Si", 0.1667, 0.6667, 0.4032], ["Si", 0.3333, 0.0, 0.4032], ["Si", 0.1667, 0.1667, 0.4032], ["Si", 0.3333, 0.5, 0.4032], ["Si", 0.5, 0.8333, 0.4032], ["Si", 0.5, 0.3333, 0.4032], ["Si", 0.6667, 0.6667, 0.4032], ["Si", 0.8333, 0.0, 0.4032], ["Si", 0.6667, 0.1667, 0.4032], ["Si", 0.8333, 0.5, 0.4032], ["Si", 0.0, 0.8333, 0.4032], ["Si", 0.0, 0.3333, 0.4032], ["C", 1.0, 0.5, 0.3905], ["C", 0.1667, 0.8333, 0.3905], ["C", 0.0, 0.0, 0.3905], ["C", 0.1667, 0.3333, 0.3905], ["C", 0.3333, 0.6667, 0.3905], ["C", 0.3333, 0.1667, 0.3905], ["C", 0.5, 0.5, 0.3905], ["C", 0.6667, 0.8333, 0.3905], ["C", 0.5, 1.0, 0.3905], ["C", 0.6667, 0.3333, 0.3905], ["C", 0.8333, 0.6667, 0.3905], ["C", 0.8333, 0.1667, 0.3905], ["Si", 1.0, 0.5, 0.3521], ["Si", 0.1667, 0.8333, 0.3521], ["Si", 0.0, 0.0, 0.3521], ["Si", 0.1667, 0.3333, 0.3521], ["Si", 0.3333, 0.6667, 0.3521], ["Si", 0.3333, 0.1667, 0.3521], ["Si", 0.5, 0.5, 0.3521], ["Si", 0.6667, 0.8333, 0.3521], ["Si", 0.5, 1.0, 0.3521], ["Si", 0.6667, 0.3333, 0.3521], ["Si", 0.8333, 0.6667, 0.3521], ["Si", 0.8333, 0.1667, 0.3521], ["C", 0.1667, 0.6667, 0.3393], ["C", 0.3333, 0.0, 0.3393], ["C", 0.1667, 0.1667, 0.3393], ["C", 0.3333, 0.5, 0.3393], ["C", 0.5, 0.8333, 0.3393], ["C", 0.5, 0.3333, 0.3393], ["C", 0.6667, 0.6667, 0.3393], ["C", 0.8333, 0.0, 0.3393], ["C", 0.6667, 0.1667, 0.3393], ["C", 0.8333, 0.5, 0.3393], ["C", 0.0, 0.8333, 0.3393], ["C", 0.0, 0.3333, 0.3393], ["H", 0.1667, 0.6667, 0.3175], ["H", 0.3333, 0.0, 0.3175], ["H", 0.1667, 0.1667, 0.3175], ["H", 0.3333, 0.5, 0.3175], ["H", 0.5, 0.8333, 0.3175], ["H", 0.5, 0.3333, 0.3175], ["H", 0.6667, 0.6667, 0.3175], ["H", 0.8333, 0.0, 0.3175], ["H", 0.6667, 0.1667, 0.3175], ["H", 0.8333, 0.5, 0.3175], ["H", 0.0, 0.8333, 0.3175], ["H", 0.0, 0.3333, 0.3175], ["Si", 0.9971, 0.5061, 0.9987], ["Si", 0.1663, 0.8324, 0.0097], ["Si", 0.0111, 0.0004, 0.9992], ["Si", 0.1644, 0.3379, 0.9971], ["Si", 0.3367, 0.6683, 0.9976], ["Si", 0.3328, 0.1713, 0.0076], ["Si", 0.5008, 0.502, 0.9984], ["Si", 0.6671, 0.8326, 0.9982], ["Si", 0.4992, 0.0049, 0.9989], ["Si", 0.6698, 0.333, 0.9974], ["Si", 0.8287, 0.6667, 0.0007], ["Si", 0.8322, 0.1623, 0.9976], ["C", 0.1697, 0.667, 0.0128], ["C", 0.3327, 0.0027, 0.0141], ["C", 0.1669, 0.1723, 0.0128], ["C", 0.3329, 0.5006, 0.0115], ["C", 0.5005, 0.8371, 0.0115], ["C", 0.503, 0.3346, 0.0121], ["C", 0.6637, 0.6669, 0.0131], ["C", 0.8389, 0.9986, 0.0113], ["C", 0.6673, 0.1669, 0.0118], ["C", 0.8305, 0.5002, 0.0126], ["C", 0.9999, 0.8323, 0.0143], ["C", 0.9979, 0.3358, 0.011], ["Si", 0.1669, 0.6651, 0.0517], ["Si", 0.3343, 0.0007, 0.053], ["Si", 0.1659, 0.1686, 0.0516], ["Si", 0.3335, 0.5007, 0.05], ["Si", 0.5012, 0.834, 0.05], ["Si", 0.5013, 0.3345, 0.0513], ["Si", 0.6652, 0.6666, 0.0507], ["Si", 0.8341, 0.9996, 0.05], ["Si", 0.668, 0.1668, 0.0501], ["Si", 0.832, 0.4985, 0.0506], ["Si", 0.9983, 0.8325, 0.0524], ["Si", 0.999, 0.3337, 0.0498], ["C", 0.1667, 0.5, 0.0638], ["C", 0.3333, 0.8333, 0.0638], ["C", 0.1667, 1.0, 0.0638], ["C", 0.3333, 0.3333, 0.0638], ["C", 0.5, 0.6667, 0.0638], ["C", 0.5, 0.1667, 0.0638], ["C", 0.6667, 0.5, 0.0638], ["C", 0.8333, 0.8333, 0.0638], ["C", 0.6667, 1.0, 0.0638], ["C", 0.8333, 0.3333, 0.0638], ["C", 0.0, 0.6667, 0.0638], ["C", 0.0, 0.1667, 0.0638], ["Si", 0.1667, 0.5, 0.1023], ["Si", 0.3333, 0.8333, 0.1023], ["Si", 0.1667, 1.0, 0.1023], ["Si", 0.3333, 0.3333, 0.1023], ["Si", 0.5, 0.6667, 0.1023], ["Si", 0.5, 0.1667, 0.1023], ["Si", 0.6667, 0.5, 0.1023], ["Si", 0.8333, 0.8333, 0.1023], ["Si", 0.6667, 1.0, 0.1023], ["Si", 0.8333, 0.3333, 0.1023], ["Si", 0.0, 0.6667, 0.1023], ["Si", 0.0, 0.1667, 0.1023], ["C", 0.1667, 0.6667, 0.1151], ["C", 0.3333, 0.0, 0.1151], ["C", 0.1667, 0.1667, 0.1151], ["C", 0.3333, 0.5, 0.1151], ["C", 0.5, 0.8333, 0.1151], ["C", 0.5, 0.3333, 0.1151], ["C", 0.6667, 0.6667, 0.1151], ["C", 0.8333, 0.0, 0.1151], ["C", 0.6667, 0.1667, 0.1151], ["C", 0.8333, 0.5, 0.1151], ["C", 0.0, 0.8333, 0.1151], ["C", 0.0, 0.3333, 0.1151], ["Si", 0.1667, 0.6667, 0.1534], ["Si", 0.3333, 0.0, 0.1534], ["Si", 0.1667, 0.1667, 0.1534], ["Si", 0.3333, 0.5, 0.1534], ["Si", 0.5, 0.8333, 0.1534], ["Si", 0.5, 0.3333, 0.1534], ["Si", 0.6667, 0.6667, 0.1534], ["Si", 0.8333, 0.0, 0.1534], ["Si", 0.6667, 0.1667, 0.1534], ["Si", 0.8333, 0.5, 0.1534], ["Si", 0.0, 0.8333, 0.1534], ["Si", 0.0, 0.3333, 0.1534], ["C", 1.0, 0.5, 0.1661], ["C", 0.1667, 0.8333, 0.1661], ["C", 0.0, 0.0, 0.1661], ["C", 0.1667, 0.3333, 0.1661], ["C", 0.3333, 0.6667, 0.1661], ["C", 0.3333, 0.1667, 0.1661], ["C", 0.5, 0.5, 0.1661], ["C", 0.6667, 0.8333, 0.1661], ["C", 0.5, 1.0, 0.1661], ["C", 0.6667, 0.3333, 0.1661], ["C", 0.8333, 0.6667, 0.1661], ["C", 0.8333, 0.1667, 0.1661], ["Si", 1.0, 0.5, 0.2046], ["Si", 0.1667, 0.8333, 0.2046], ["Si", 0.0, 0.0, 0.2046], ["Si", 0.1667, 0.3333, 0.2046], ["Si", 0.3333, 0.6667, 0.2046], ["Si", 0.3333, 0.1667, 0.2046], ["Si", 0.5, 0.5, 0.2046], ["Si", 0.6667, 0.8333, 0.2046], ["Si", 0.5, 1.0, 0.2046], ["Si", 0.6667, 0.3333, 0.2046], ["Si", 0.8333, 0.6667, 0.2046], ["Si", 0.8333, 0.1667, 0.2046], ["C", 0.1667, 0.6667, 0.2174], ["C", 0.3333, 0.0, 0.2174], ["C", 0.1667, 0.1667, 0.2174], ["C", 0.3333, 0.5, 0.2174], ["C", 0.5, 0.8333, 0.2174], ["C", 0.5, 0.3333, 0.2174], ["C", 0.6667, 0.6667, 0.2174], ["C", 0.8333, 0.0, 0.2174], ["C", 0.6667, 0.1667, 0.2174], ["C", 0.8333, 0.5, 0.2174], ["C", 0.0, 0.8333, 0.2174], ["C", 0.0, 0.3333, 0.2174], ["H", 0.1667, 0.6667, 0.2391], ["H", 0.3333, 0.0, 0.2391], ["H", 0.1667, 0.1667, 0.2391], ["H", 0.3333, 0.5, 0.2391], ["H", 0.5, 0.8333, 0.2391], ["H", 0.5, 0.3333, 0.2391], ["H", 0.6667, 0.6667, 0.2391], ["H", 0.8333, 0.0, 0.2391], ["H", 0.6667, 0.1667, 0.2391], ["H", 0.8333, 0.5, 0.2391], ["H", 0.0, 0.8333, 0.2391], ["H", 0.0, 0.3333, 0.2391], ["O", 0.3785, 0.1498, 0.6574], ["O", 0.6621, 0.8292, 0.9654], ["Sr", 0.7087, 0.5378, 0.9338], ["Sr", 0.5302, 0.6489, 0.623], ["Nb", 0.3713, 0.1905, 0.7501], ["O", 0.5977, 0.8703, 0.819], ["O", 0.0088, 0.4964, 0.5897], ["Sr", 0.3365, 0.6845, 0.6793], ["O", 0.5192, 0.492, 0.59], ["O", 0.6669, 0.3342, 0.9646], ["O", 0.8265, 0.5969, 0.8423], ["O", 0.2227, 0.7953, 0.858], ["O", 0.5372, 0.699, 0.7069], ["O", 0.1007, 0.4553, 0.7523], ["O", 0.5571, 0.8335, 0.6569], ["O", 0.5025, 0.9954, 0.5913], ["Sr", 0.6946, 0.0053, 0.6202], ["O", 0.1562, 0.3304, 0.9643], ["O", 0.5847, 0.314, 0.7488], ["O", 0.1882, 0.6593, 0.6387], ["Sr", 0.5007, 0.8639, 0.9376], ["O", 0.8375, 0.0841, 0.7666], ["O", 0.862, 0.4224, 0.7885], ["Sr", 0.7704, 0.6176, 0.7294], ["O", 0.1384, 0.673, 0.7964], ["O", 0.4682, 0.2358, 0.8325], ["O", 0.4019, 0.6901, 0.8981], ["Sr", 0.8537, 0.0832, 0.8148], ["O", 0.9054, 0.7799, 0.9115], ["O", 0.2551, 0.0523, 0.776], ["Sr", 0.9498, 0.4703, 0.8511], ["Sr", 0.9831, 0.8277, 0.8665], ["Sr", 0.6344, 0.9031, 0.7403], ["Sr", 0.9777, 0.6387, 0.6696], ["Sr", 0.959, 0.7658, 0.8007], ["Nb", 0.5425, 0.6946, 0.8016], ["Sr", 0.6219, 0.4177, 0.7978], ["O", 0.7288, 0.6979, 0.6592], ["O", 0.0044, 0.5379, 0.9666], ["O", 0.7016, 0.093, 0.7086], ["O", 0.4798, 0.3837, 0.9084], ["O", 0.2429, 0.2147, 0.7262], ["O", 0.6785, 0.8195, 0.5902], ["Sr", 0.8851, 0.239, 0.6782], ["Sr", 0.2478, 0.2212, 0.8145], ["O", 0.294, 0.4711, 0.6407], ["O", 0.9974, 0.3621, 0.6353], ["Sr", 0.8057, 0.285, 0.7435], ["O", 0.0148, 0.9891, 0.8256], ["O", 0.3318, 0.6675, 0.965], ["O", 0.9807, 0.7804, 0.7521], ["Sr", 0.0661, 0.7815, 0.947], ["Sr", 0.9569, 0.3505, 0.9372], ["Nb", 0.1795, 0.5099, 0.6175], ["Sr", 0.4798, 0.1831, 0.9308], ["O", 0.1867, 0.7636, 0.699], ["O", 0.1314, 0.8125, 0.5893], ["O", 0.3261, 0.1582, 0.5922], ["Sr", 0.2107, 0.8043, 0.7473], ["O", 0.8264, 0.8698, 0.7122], ["Sr", 0.138, 0.1514, 0.6246], ["O", 0.696, 0.6873, 0.7842], ["O", 0.6839, 0.3352, 0.5882], ["O", 0.1661, 0.3464, 0.5909], ["Sr", 0.5715, 0.2089, 0.6918], ["O", 0.3262, 0.6493, 0.5911], ["O", 0.3852, 0.3526, 0.7737], ["O", 0.507, 0.4927, 0.9661], ["O", 0.0766, 0.8923, 0.6469], ["O", 0.4652, 0.0148, 0.9672], ["Sr", 0.5158, 0.316, 0.6226], ["O", 0.5331, 0.036, 0.8918], ["O", 0.0749, 0.3671, 0.8154], ["O", 0.8404, 0.6912, 0.9688], ["Nb", 0.8328, 0.3574, 0.615], ["O", 0.2661, 0.8504, 0.9171], ["Sr", 0.0007, 0.0166, 0.7477], ["Nb", 0.7149, 0.8373, 0.6789], ["O", 0.4281, 0.6897, 0.7722], ["O", 0.8259, 0.1476, 0.9651], ["Nb", 0.7268, 0.1672, 0.8859], ["Sr", 0.3388, 0.485, 0.7408], ["Sr", 0.8706, 0.959, 0.9379], ["O", 0.8511, 0.1212, 0.9033], ["O", 0.4732, 0.5368, 0.8247], ["Sr", 0.1947, 0.9988, 0.6886], ["O", 0.056, 0.9962, 0.9678], ["O", 0.3808, 0.0521, 0.7263], ["O", 0.7583, 0.1959, 0.8486], ["O", 0.8367, 0.1967, 0.5897], ["Nb", 0.0582, 0.4804, 0.7881], ["Sr", 0.5684, 0.4464, 0.8633], ["Sr", 0.3464, 0.4812, 0.9332], ["O", 0.8514, 0.0116, 0.6606], ["Nb", 0.249, 0.7205, 0.8909], ["O", 0.7072, 0.2252, 0.6414], ["Sr", 0.4564, 0.0063, 0.839], ["Sr", 0.3006, 0.9274, 0.6236], ["O", 0.8277, 0.5156, 0.6286], ["Sr", 0.9106, 0.7729, 0.6129], ["O", 0.0825, 0.5413, 0.8957], ["O", 0.7569, 0.3381, 0.9012], ["O", 0.8216, 0.4318, 0.7012], ["O", 0.9899, 1.0, 0.5904]]}, "definitions": "The barrier for holes is the channel's valence edge less the insulator's, and that for electrons is the insulator's conduction edge less the channel's. By our own rule, the glass's valence edge passes over one filled level for every 20 anions, which in oxides usually puts it 0.2 to 0.7 eV under the highest, and with nitrogen can put it further. Its conduction edge passes over up to as many empty levels that are spread over fewer than ten atoms.", "run_times": ["r²SCAN and HSE06 on the channel's crystal (8 atoms): 8 s on 16 vCPUs (Intel Xeon).", "melt, quench and vibrations of the glass with PET-MAD, 6 runs (92 atoms): 644 to 1,434 s each on 4 vCPUs (AMD EPYC, Intel Xeon).", "r²SCAN relaxation of the glass in the DFT code, 6 runs (92 atoms): 172 to 766 s each on 16 vCPUs (AMD EPYC, Intel Xeon).", "levels of the glass in the DFT code, once with HSE06 and twice with dielectric-dependent PBE0, 6 runs (92 atoms): 350 to 508 s each on 16 vCPUs (AMD EPYC, Intel Xeon).", "melt and quench of the insulator on the channel with PET-MAD, 10 runs (272 atoms): 1,213 to 1,842 s each on 16 vCPUs (AMD EPYC).", "r²SCAN relaxation of the stack in the DFT code, 10 runs (368 atoms): 256 to 598 s each on 16 vCPUs (AMD EPYC, Intel Xeon)."]}